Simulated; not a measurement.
{"formula": "Y4PtTe3", "space_group": "Cmmm", "property": "Bader charges", "method": {"name": "r²SCAN+rVV10, with Bader's analysis of the density", "program": "our DFT code", "known_error": "In our tests on over 100 crystals, our DFT code's and VASP's mean charges of an element differed by 0.01 e in the median, and by about 0.3 e at most, in perchlorates, where our DFT code's match a calculation with all the electrons."}, "notes": ["Sites are numbered by element in the order of the structure's list, and are given only where an element's atoms differ by 0.05 e or more.", "A Bader charge is not an oxidation state: in a salt it's usually smaller, and in an alloy it also counts how the atoms share the space.", "Our own script averages the atoms' charges, and gives any maximum of the density on a bond between two like atoms of a non-metal or metalloid to those atoms.", "Electrons between the atoms, as in an electride, count as an atom's unless the density has a maximum there.", "The values leave out spin–orbit coupling."], "structure": {"cell": {"a": 8.827, "b": 12.256, "c": 4.183}, "sites": [["Y", "4g", 0.2867, 0, 0], ["Y", "4j", 0, 0.2657, 0.5], ["Pt", "2c", 0.5, 0, 0.5], ["Te", "2d", 0, 0, 0.5], ["Te", "4e", 0.25, 0.25, 0]], "relaxed_in": "r²SCAN+rVV10", "starting_structure": "a calculated one from the Alexandria database"}, "values": {"mean_charges_e": {"Y": 1.73, "Pt": -2.55, "Te": -1.45}, "charges_of_unlike_sites_e": {"Te1": -1.39, "Te2": -1.49}, "mean_basin_volumes_Å3": {"Y": 16.5, "Pt": 37.7, "Te": 40.8}}, "ground_state": {"method": "r²SCAN+rVV10", "program": "our DFT code", "energy_above_hull_meV_per_atom": 46, "magnetic_order": "none"}, "run_times": {"this_property": ["Our DFT code, r²SCAN+rVV10 single point with Bader charges (8 atoms, 384 k-points): 69 s on 4 vCPUs (Intel Xeon)."]}}